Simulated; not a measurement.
{"formula": "Rb2U2ZrSe6", "space_group": "C2/m", "property": "a calculation that gave no result", "of": {"calculation": "a calculation of field gradients", "settings": {"element": "Rb", "spin_orbit": false}}, "method": {"name": "a calculation of field gradients, for the crystal as relaxed in r²SCAN+rVV10", "program": "dft"}, "notes": ["The remaining notes are on the crystal's structure and ground state.", "A partly filled 5f shell has several states in r²SCAN, and a calculation can end in one that is up to 0.1 eV per atom above the lowest, with another gap and another ranking of the magnetic orders.", "The ground state's moments on uranium are the spins alone, without the orbital moments that spin–orbit coupling brings. The real moments on uranium, and their order, may be quite different, or they may vanish.", "r²SCAN puts the filled 5f levels of uranium too high and the empty ones too low, which can close a gap, and then makes its magnetic order unreliable.", "r²SCAN+rVV10 can give a metal moments that are too large, or that the real one lacks, and can choose the wrong order."], "caution": "The crystal's structure or ground state is in some doubt; see the notes after the results.", "structure": {"cell": {"a": 7.153, "b": 12.271, "c": 8.446, "beta": 106.77}, "sites": [["Rb", "4g", 0, 0.1709, 0], ["U", "4h", 0, 0.3334, 0.5], ["Zr", "2c", 0, 0, 0.5], ["Se", "4i", 0.2469, 0, 0.3047], ["Se", "8j", 0.2257, 0.1568, 0.6963]], "relaxed_in": "r²SCAN+rVV10", "starting_structure": "a calculated one from the Alexandria database"}, "ground_state": {"method": "r²SCAN+rVV10", "program": "dft", "energy_above_hull_meV_per_atom": 9, "magnetic_order": "ferromagnetic", "kind_of_order_is_decided_in_this_method": false}, "notes_on_the_results": {"notes": ["It was stopped before it finished.", "The remaining notes are on the crystal's structure and ground state.", "The magnetic order is undecided, since an order that lay near or below parallel spins in rougher runs has no final run on this structure.", "The ground state's bands, in r²SCAN+rVV10, touch or overlap only slightly, and that functional can close a real gap.", "Spin–orbit coupling takes the ground state's density of states at the Fermi level from 0.10 to 0.14 per eV per atom."]}, "run_times": {"this_calculation": ["r²SCAN+rVV10 single point with electric field gradients, unfinished (22 atoms, 315 k-points, spin-polarised): 5.0 h on 16 vCPUs (Intel Xeon)."]}}